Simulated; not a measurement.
{"reaction": "[Mg(OtBu)2]2 → 2 Mg(OtBu)2", "what": "Splitting the dimer of bis(tert-butoxo)magnesium, in the gas", "ligands": {"OtBu": "tert-butoxo"}, "about": "Each species is calculated as one uncharged molecule in vacuum, in its lowest form found, whatever its form in a real solid, liquid or vapour. Molecules are chosen to fill series, and some have never been made.", "series": ["Splitting the dimer of M(OtBu)2, in the gas", "Splitting the dimer of MgZ2, in the gas"], "method": {"program": "The DFT code, in Gaussian basis sets, with all electrons and scalar relativity (X2C).", "structures": "Shapes, conformers and spins were searched with the learned potential OrbMol-v2. The lowest few of each spin were then relaxed in PBE0-D3(BJ), which also gave the harmonic vibrations. That used x2c-TZVPPall on C and H, and the energies' basis on other atoms.", "energies": "Single points on those structures, each with a search for lower electronic states, in x2c-TZVPPall (quadruple zeta from K on) with added diffuse functions, and with no counterpoise correction. Open shells are unrestricted, and so is a singlet where that lowers it. Each species has the spin that is lowest in ωB97M-V, which is the main method. ωB97M(2) is a double hybrid.", "thermal_terms": "An ideal gas at 1 bar, of rigid rotors with PBE0-D3(BJ)'s unscaled harmonic vibrations. The entropy of modes under about 100 cm⁻¹ is damped by Grimme's formula. Only one conformer counts, so entropies and free energies of floppy molecules are rough. All the methods share these terms, and the spin–orbit shift.", "charges_and_bond_orders": "Intrinsic charges and spin populations come from the DFT code's own form of intrinsic atomic orbitals, and bond orders are Wiberg–Mayer indices in similar orbitals.", "spin_orbit_coupling": "Only degenerate radicals' first-order lowering is counted, from their PBE0 orbitals, or for a free atom from the DFT code's built-in PBE atom."}, "check_against_measurements": "This reaction counts as unchecked, as the check had too few cases like it. On 20 measured enthalpies of splitting dimers (halides of Li, Na, K, Al, Ga, In, Sn and Fe, and Al2Me6), ωB97M-V is off by a mean of 5 kJ/mol (3.1%), and passes the marks that were set beforehand.", "check_of_the_search": "Of 139 random reactions that were searched again, with 2.5 times the effort and other random starts, 0 of 263 species and 2 of 32 saddles came out over 4 kJ/mol lower. The largest fall in a barrier was 41 kJ/mol (13%). The reaction enthalpies moved by a mean of 0.1 kJ/mol (0.04%). That leaves out 1 whose repeat hadn't ended.", "products_less_reactants": {"enthalpy_at_298_K_kJ_per_mol": {"ωB97M-V": 299.9, "PBE0-D3(BJ)": 304.2, "r²SCAN-D4": 303.0, "ωB97M(2)": 298.9}, "agreement": "The 4 values agree on its sign. They span 5 kJ/mol, or 2% of ωB97M-V's.", "its_parts_kJ_per_mol": {"ωB97M-V electronic energy": 306.0, "spin–orbit shift": 0.0, "PBE0-D3(BJ) zero-point energy": -6.5, "heating to 298 K": 0.4}, "PBE0-D3(BJ)_entropy_at_298_K_J_per_mol_K": 195, "ωB97M-V_Gibbs_energy_at_1_bar_kJ_per_mol": {"298 K": 242, "500 K": 199, "700 K": 158}, "D3(BJ)_dispersion's_part_of_PBE0's_value_kJ_per_mol": 35.9}, "ceilings_on_the_rate": {"method": "A rough ceiling, as no path was searched: the equilibrium constant, times the rate at which the two products would rejoin if every collision of hard spheres 5 Å across did so, and at most kT/h. A barrier to rejoining, a change of spin or the need to line up makes the real rate lower, perhaps by powers of ten. It's the forward rate alone, in the high-pressure limit, so a small molecule at a reactor's pressure can be far slower, and a surface far faster. The rates aren't checked against measurements, and an error of 10 kJ/mol changes one 8-fold at 300 °C. The methods share their entropies, whose error can be tenfold too, and isn't in the spread.", "200 °C": {"log10_of_the_rate_per_s": {"ωB97M-V": -13.3, "PBE0-D3(BJ)": -13.8, "r²SCAN-D4": -13.7, "ωB97M(2)": -13.2}, "spread_across_methods_in_powers_of_ten": 0.6, "in_ωB97M-V": {"set_by": "the products' parting", "ΔH_kJ_per_mol": 298, "log10_of_the_prefactor_of_exp(−ΔH/RT)_per_s": 19.5}}, "300 °C": {"log10_of_the_rate_per_s": {"ωB97M-V": -7.5, "PBE0-D3(BJ)": -7.9, "r²SCAN-D4": -7.8, "ωB97M(2)": -7.4}, "spread_across_methods_in_powers_of_ten": 0.5, "in_ωB97M-V": {"set_by": "the products' parting", "ΔH_kJ_per_mol": 296, "log10_of_the_prefactor_of_exp(−ΔH/RT)_per_s": 19.5}}, "400 °C": {"log10_of_the_rate_per_s": {"ωB97M-V": -3.4, "PBE0-D3(BJ)": -3.8, "r²SCAN-D4": -3.7, "ωB97M(2)": -3.4}, "spread_across_methods_in_powers_of_ten": 0.4, "in_ωB97M-V": {"set_by": "the products' parting", "ΔH_kJ_per_mol": 295, "log10_of_the_prefactor_of_exp(−ΔH/RT)_per_s": 19.4}}}, "species": [{"species": "[Mg(OtBu)2]2", "name": "bis(tert-butoxo)magnesium dimer", "formula": "C16H36Mg2O4", "spin": "singlet", "starts_relaxed": {"by the learned potential": 88, "by DFT, until clearly higher": 2}, "in_PBE0-D3(BJ)": {"bonds_to_the_centre": [{"ligand": "OtBu", "count": 2, "binds": "bridging", "distances_Å": {"Mg–O": [1.924, 1.936]}, "sum_of_those_bonds'_orders": 0.38, "ligand's_intrinsic_charge_e": -0.82}, {"ligand": "OtBu", "count": 2, "distances_Å": {"Mg–O": 1.775}, "bond_order": 0.31, "relaxed_force_constant_N_per_m": 327, "ligand's_intrinsic_charge_e": -0.86}], "angles_degrees": {"O–Mg–O": [85, 133, 142]}, "distance_between_the_centres_Å": 2.855, "bond_order_between_the_centres": 0.0, "centre's_charge_e": {"intrinsic": 1.69, "Bader": 1.75}, "dipole_moment_D": 0.04, "highest_filled_level_eV": -6.69, "orbital_gap_eV": 5.93, "zero_point_energy_kJ_per_mol": 1321.3, "entropy_at_298_K_J_per_mol_K": 833, "strongest_harmonic_infrared_bands_[cm⁻¹,km/mol]": [[668, 235], [1003, 320], [1280, 714], [3118, 318], [3123, 241]], "atoms_Å": "Mg 0.000 0.000 0.000; C -0.457 2.831 -2.906; C -0.613 1.326 -2.734; C 0.659 0.606 -3.155; C -1.802 0.826 -3.545; O -0.856 1.052 -1.364; H -1.367 3.346 -2.586; H -0.270 3.094 -3.948; H 0.379 3.195 -2.305; H 0.887 0.787 -4.207; H 1.509 0.950 -2.561; H 0.557 -0.473 -3.012; H -2.717 1.333 -3.227; H -1.932 -0.249 -3.403; H -1.664 1.017 -4.611; C 2.758 -2.614 -0.892; C 2.486 -1.894 0.428; C 3.706 -1.059 0.816; C 2.200 -2.920 1.523; O 1.392 -1.064 0.285; H 2.951 -1.882 -1.681; H 3.619 -3.282 -0.823; H 1.885 -3.204 -1.179; H 4.598 -1.676 0.946; H 3.511 -0.531 1.751; H 3.910 -0.318 0.040; H 1.994 -2.408 2.466; H 1.321 -3.512 1.256; H 3.041 -3.601 1.676; Mg -2.291 1.688 -0.229; C -1.827 -1.161 2.663; C -1.691 0.347 2.500; C -2.977 1.046 2.913; C -0.517 0.860 3.323; O -1.439 0.631 1.133; H -0.907 -1.661 2.348; H -2.019 -1.432 3.702; H -2.652 -1.534 2.053; H -3.211 0.857 3.962; H -3.817 0.692 2.310; H -2.889 2.127 2.776; H 0.408 0.368 3.010; H -0.400 1.937 3.186; H -0.661 0.663 4.387; C -4.999 4.272 0.754; C -4.763 3.608 -0.602; C -6.000 2.805 -1.000; C -4.486 4.678 -1.656; O -3.676 2.760 -0.519; H -5.187 3.509 1.513; H -5.852 4.954 0.732; H -4.112 4.838 1.049; H -6.887 3.438 -1.085; H -5.831 2.316 -1.962; H -6.197 2.033 -0.253; H -4.304 4.206 -2.624; H -3.595 5.248 -1.382; H -5.322 5.374 -1.762"}}, {"species": "Mg(OtBu)2", "name": "bis(tert-butoxo)magnesium", "formula": "C8H18MgO2", "spin": "singlet", "starts_relaxed": {"by the learned potential": 32, "by DFT, until clearly higher": 1}, "in_PBE0-D3(BJ)": {"bonds_to_the_centre": [{"ligand": "OtBu", "count": 2, "distances_Å": {"Mg–O": 1.758}, "bond_order": 0.31, "relaxed_force_constant_N_per_m": 364, "ligand's_intrinsic_charge_e": -0.88}], "angles_degrees": {"O–Mg–O": [180]}, "centre's_charge_e": {"intrinsic": 1.75, "Bader": 1.77}, "dipole_moment_D": 0.01, "highest_filled_level_eV": -7.09, "orbital_gap_eV": 6.02, "zero_point_energy_kJ_per_mol": 657.4, "entropy_at_298_K_J_per_mol_K": 514, "strongest_harmonic_infrared_bands_[cm⁻¹,km/mol]": [[137, 113], [1138, 190], [1274, 759], [3038, 131], [3124, 380]], "atoms_Å": "Mg 0.000 0.000 0.000; C 3.040 -2.390 -0.689; C 2.469 -1.847 0.619; C 2.009 -3.004 1.501; C 3.535 -1.033 1.349; O 1.385 -1.029 0.337; H 3.358 -1.564 -1.329; H 3.900 -3.041 -0.514; H 2.277 -2.962 -1.220; H 1.237 -3.581 0.987; H 2.834 -3.676 1.748; H 1.588 -2.619 2.432; H 3.126 -0.633 2.279; H 3.857 -0.196 0.726; H 4.410 -1.640 1.591; C -2.466 2.240 -2.073; C -2.480 1.839 -0.601; C -3.762 1.072 -0.287; C -2.398 3.087 0.275; O -1.387 1.026 -0.339; H -1.544 2.777 -2.305; H -2.511 1.349 -2.703; H -3.312 2.883 -2.325; H -3.818 0.172 -0.902; H -4.651 1.677 -0.479; H -3.770 0.772 0.763; H -2.395 2.803 1.329; H -3.242 3.758 0.101; H -1.475 3.631 0.063"}}], "notes_on_the_results": {"remarks": ["The dimer is bridged by 2 OtBu."]}, "run_times": ["search over shapes, conformers and spins, with the learned potential OrbMol-v2, 2 runs (29 to 58 atoms): 85 to 1,252 s each on 4 vCPUs (AMD EPYC).", "PBE0-D3(BJ) relaxations and vibrations, in the DFT code (58 atoms): 1,866 s on 32 vCPUs (Intel Xeon).", "single points in four functionals, with PBE0's charges and bond orders, in the DFT code (58 atoms): 356 s on 32 vCPUs (AMD EPYC).", "PBE0-D3(BJ) relaxations and vibrations, in the DFT code (29 atoms): 123 s on 16 vCPUs (AMD EPYC).", "single points in four functionals, with PBE0's charges and bond orders, in the DFT code (29 atoms): 102 s on 16 vCPUs (AMD EPYC)."]}